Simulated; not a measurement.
{"formula": "Y4RuIr3", "space_group": "I4/mmm", "property": "relaxed structure and formation energy", "method": {"name": "r²SCAN", "program": "our DFT code", "known_error": "On alloys and other crystals with few anions or none in our tests, it missed measured formation enthalpies by 0.05 eV per atom and volumes by 1.5% on average. Its competing phases and elements may have used any of our builds. Put on one zero, their energies agreed within 0.13 meV per atom in nine of ten, but about one magnetic run in fifty ended in another state."}, "notes": ["A learned potential took the relaxation's first steps, and DFT finished it. No distortion of lower symmetry was looked for, except any that an order of spins or orbitals brings, so the crystal may be unstable against one.", "The values with spin–orbit coupling rest on a further run, with no atom moved. All the others leave it out. In our tests on six compounds, our DFT code and VASP differed by 0.01 eV per atom on average in the coupling's effect on the formation energy.", "The hull is built from a list of measured and predicted phases of these elements, in the same method. Most of those were relaxed by a learned potential and then loosely by DFT, which in a few left the potential's cell as it was.", "In our tests the cohesive energies of 22 transition metals missed by 0.4 eV per atom on average, and a compound carries its elements' errors in proportion.", "The states at the Fermi level are averaged over about 0.1 eV.", "A label such as Ir1 counts that element's sites, in the structure's order.", "The formation energy is relative to hcp Y (ferromagnetic in r²SCAN, unlike the real metal; the moments lower that metal by about 40 meV per Y atom), hcp Ru and fcc Ir.", "Our list of phases has no other structure of this formula, so none was compared."], "values": {"formation_energy_eV_per_atom": -0.744, "energy_above_hull_meV_per_atom": 20, "cohesive_energy_eV_per_atom": 6.26, "band_gap_eV": 0.0, "states_at_fermi_level_per_eV_per_atom": 0.38, "unenhanced_sommerfeld_coefficient_mJ_per_K2_per_mol_of_atoms": 0.88, "density_g_per_cm3": 10.83, "volume_Å3_per_atom": 19.8, "magnetic_order": "none", "formation_energy_with_spin_orbit_eV_per_atom": -0.725, "band_gap_with_spin_orbit_eV": 0.0, "states_at_fermi_level_with_spin_orbit_per_eV_per_atom": 0.37, "dimensions_of_bonding": 3, "is_polar": false, "nearest_neighbours_Å": {"Y–Ir": 2.95, "Y–Ru": 2.95}, "neighbours": {"Y": "2 Ru at 2.95 Å, 6 Ir (4 at 2.95 and 2 at 2.97 Å) and 6 Y (1 at 3.39, 4 at 3.41 and 1 at 3.43 Å)", "Ru": "8 Y at 2.95 Å and 6 Ir (2 at 3.39 and 4 at 3.41 Å)", "Ir1": "8 Y at 2.95 Å, 4 Ru at 3.41 Å and 2 Ir at 3.42 Å", "Ir2": "8 Y (4 at 2.95 and 4 at 2.97 Å), 1 Ru at 3.39 Å and 5 Ir (4 at 3.41 and 1 at 3.42 Å)"}, "lowest_mixture_of_other_formulas": [{"formula": "Y4Ir3", "space_group": "R-3m", "share_of_atoms": 0.7, "formation_energy_eV_per_atom": -0.859, "structure_is_from": "Alexandria"}, {"formula": "Y2Ru3Ir", "space_group": "P6_3/mmc", "share_of_atoms": 0.25, "formation_energy_eV_per_atom": -0.479, "structure_is_by_analogy": true}, {"formula": "YIr2", "space_group": "Fd-3m", "share_of_atoms": 0.05, "formation_energy_eV_per_atom": -0.872, "structure_is_from": "the Materials Project"}], "energy_above_that_mixture_meV_per_atom": 20}, "structure": {"cell": {"a": 4.822, "c": 13.628}, "sites": [["Y", "8g", 0, 0.5, 0.1243], ["Ru", "2a", 0, 0, 0], ["Ir", "2b", 0, 0, 0.5], ["Ir", "4e", 0, 0, 0.2489]], "relaxed_in": "r²SCAN", "before_relaxation": {"source": "a guess, made by putting other elements into another crystal's structure, and relaxing or resizing it with learned potentials", "space_group": "I4/mmm", "cell": {"a": 4.821, "c": 13.618}, "sites": [["Y", "8g", 0, 0.5, 0.1244], ["Ru", "2a", 0, 0, 0], ["Ir", "2b", 0, 0, 0.5], ["Ir", "4e", 0, 0, 0.2482]]}}, "notes_on_the_results": {"notes": ["The relaxed crystal is itself among the listed phases, one built by analogy with a form of LiY₄Ir₃.", "No lower state came from starting with parallel or opposed spins."]}, "run_times": {"relaxation_and_ground_state": ["The learned potential PET-MAD, first guess at the structure, which DFT may not use (8 atoms): 12 s on 4 vCPUs (AMD EPYC).", "Our DFT code, r²SCAN single point, 10 runs: from 6 s (8 atoms, 200 k-points, light settings) to 38 s (16 atoms, 100 k-points, spin-polarised, light settings) on 4 vCPUs (AMD EPYC), summing to 2.6 min.", "Our DFT code, r²SCAN single point, 2 runs (16 atoms, 128 k-points, spin-polarised, light settings): 14 to 18 s each on 16 vCPUs (AMD EPYC).", "Our DFT code, r²SCAN relaxation (8 atoms, 243 k-points, 4 steps): 14 s on 4 vCPUs (AMD EPYC).", "Our DFT code, r²SCAN single point with band energies (8 atoms, 256 k-points, bands at 153 k-points): 19 s on 4 vCPUs (AMD EPYC).", "Our DFT code, r²SCAN single point with density of states (8 atoms, 147 k-points, 1,176-point k-mesh for the density of states): 15 s on 4 vCPUs (AMD EPYC).", "Our DFT code, r²SCAN+SOC single point with density of states (8 atoms, 147 k-points, 1,176-point k-mesh for the density of states): 17 s on 16 vCPUs (AMD EPYC).", "Together these used 27 vCPU-minutes."]}}